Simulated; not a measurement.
{"step": "CH2C(O)CHC(CH)O* + O* → CHC(O)CHC(CH)O* + OH*", "face": "Ir(100)", "about": "Part of a network of reactions for the thermal atomic layer deposition of Ir on itself. The slab was cut from the crystal at rev-vdW-DF2's lattice (a = 3.859 Å), and is 7.7 Å thick, with its lowest 60% of atoms held. In rev-vdW-DF2 its surface energy is 22% above that of the lowest face that was tried, (111). In rev-vdW-DF2's tests of this slab with Cl, CO and an adatom, a finer k-mesh than the energies' moved an energy of adsorption by up to 0.009 eV (0.5%), a wider cell (where the site was the same) by 0.02 eV (0.9%), and more held layers by 0.06 eV (3.3%), where the percentages are of those energies' mean size. This face is as it was cut. A real clean Ir(100) takes on a denser, nearly hexagonal top layer, which many adsorbates undo, and which wasn't calculated.", "method": "Plane-wave PAW DFT in our DFT code. rev-vdW-DF2 made the structures and vibrations, from starts that learned potentials proposed, and r²SCAN+rVV10, optB88-vdW and RPBE are single points on those structures. optB88-vdW is close kin to rev-vdW-DF2, so their agreement shows little, and RPBE has no dispersion, so it binds large fragments too weakly. A star marks what is adsorbed. Each fragment is alone in its cell on a clean face, where a film that grows is crowded and rough. Energies are electronic, with no zero-point energy unless they say so. The slab is Ir80, with its lowest 48 atoms held, in a cell of 1.19 nm² by 25 Å, with a dipole correction. Its k-mesh is 2×2 shifted for structures and 3×3 shifted for energies, which are extrapolated from a Gaussian smearing of 0.2 eV. Each energy had a search for lower electronic states. rev-vdW-DF2's also tested for a magnet, and the other methods have spin only where it found one. Wavenumbers are with the slab held still, so by the reduced mass the stretch of a bond to one of its atoms is too low, by up to about half where that atom is much the lighter. Reactants and products are each at their lowest found, and apart, from runs that aren't among those timed here. Atoms count as bonded within 1.22 times the sum of their covalent radii plus 0.1 Å, and hollows of different stacking aren't told apart.", "search": "The learned potential PET-MAD began 18 scans and 40 guesses with the bonds half made, and refined the lowest, which it also tried at 24 other places. Another learned potential climbed from 32 copies of the lowest tops. DFT tried 1 of the lowest paths, and a lower one may exist. Moves between sites and conformers are taken to be faster than the step. One calculator jumped between all these structures, which is the likely cause of any warning on its trajectory's energy.", "known_errors": ["Against 15 barriers of small molecules on Ru, Rh, Ir and NiAl, derived from measurements (three are those of functionals that match molecular beams, one of them RPBE), the mean absolute error was 0.41 eV (46% of the mean size) in rev-vdW-DF2, 0.50 (55%) in r²SCAN+rVV10, 0.35 (39%) in optB88-vdW and 0.16 (18%) in RPBE. On average rev-vdW-DF2 put the 7 from the gas 0.56 eV (77%) too low, the 5 splittings on the surface 0.29 eV (31%) too low and the 3 recombinations 0.28 eV (22%) too high. In rev-vdW-DF2, 29 differences between them of over 0.2 eV (0.87 on average) were 58% off, and 86% had the right sign. So rev-vdW-DF2 missed our pass mark (0.2 eV and 25%, with differences under 50% off and 85% right in sign). RPBE met it. Trends between faces are barely tested. No measured case had a halogen, a precursor or a large ligand, or was on Mo or a silicide.", "A random 162 steps were searched again on PET-MAD alone, about three times as hard and from another seed. In rev-vdW-DF2 its top was over 0.1 eV lower (about 14% of a typical barrier) in 24, and that much higher in 11. Only 10 of the lower ones were converged saddles that lead to the products, and those were at most 0.5 eV lower.", "As a test of the program alone, VASP made r²SCAN+rVV10 single points on the same structures for 1099 steps of smaller fragments without spin. Its barriers differed from our DFT code's by a mean 0.004 eV (0.6% of their mean size), and by at most 0.03."], "outcome": "The top is a saddle that was converged on DFT's forces, with a negative curvature along its mode. DFT relaxations from its two sides gave the structures before and after it. Those could stop at 0.05 eV/Å, so either may be a shelf and no true minimum.", "top_above_the_reactants_eV": {"rev-vdW-DF2": 1.17, "r²SCAN+rVV10": 1.25, "optB88-vdW": 1.23, "RPBE": 1.26, "range": "0.09 eV, 7% of their mean size (0.08 eV without RPBE)"}, "reaction_energy_eV": {"rev-vdW-DF2": -0.15, "r²SCAN+rVV10": -0.16, "optB88-vdW": -0.08, "RPBE": -0.21, "range": "0.13 eV, 87% of their mean size (0.08 eV without RPBE)", "signs": "agree"}, "rates": {"about": "By transition-state theory, at kT/h over the highest in free energy of the top and the two sides, with no tunnelling, diffusion or count of equivalent paths. Where two fragments meet, a constant is per site, and is to be multiplied by both coverages. The adsorbate's atoms vibrate harmonically on a rigid slab, with imaginary modes and those under 50 cm⁻¹ raised to that, which understates the entropy of what is loosely bound.", "°C": [200, 300, 400], "forward": {"rev-vdW-DF2_zero_point_change_to_the_top_eV": -0.17, "rev-vdW-DF2_prefactor_over_the_top_at_300_°C_per_s": "4.7e+12", "log10_rate_constant_per_s": {"rev-vdW-DF2": [1.9, 3.9, 5.2], "r²SCAN+rVV10": [1.1, 3.2, 4.6], "optB88-vdW": [1.3, 3.3, 4.8], "RPBE": [1.0, 3.1, 4.6], "range": [0.9, 0.8, 0.6], "range_without_RPBE": [0.8, 0.7, 0.6]}}, "backward": {"rev-vdW-DF2_zero_point_change_to_the_top_eV": -0.15, "rev-vdW-DF2_prefactor_over_the_top_at_300_°C_per_s": "4.8e+12", "log10_rate_constant_per_s": {"rev-vdW-DF2": [0.2, 2.4, 4.0], "r²SCAN+rVV10": [-0.8, 1.6, 3.3], "optB88-vdW": [0.3, 2.5, 4.0], "RPBE": [-1.4, 1.1, 2.8], "range": [1.7, 1.4, 1.2], "range_without_RPBE": [1.1, 0.9, 0.7]}}}, "in_rev-vdW-DF2": {"apart": {"CH2C(O)CHC(CH)O*": "C to 2 Ir; C to 1 Ir (×3); O to 1 Ir; O to 2 Ir", "O*": "O to 2 Ir", "CHC(O)CHC(CH)O*": "C to 2 Ir (×2); C to 1 Ir (×3); O to 1 Ir (×2)", "OH*": "O to 2 Ir"}, "along_the_path": {"before": {"eV_against_the_top_on_the_structures_mesh": -1.15, "parting_C8–H10_Å": 1.1, "forming_H10–O12_Å": 2.39, "bonded": "C to 2 Ir; O to 1 Ir; C to 1 Ir (×2); O to 2 Ir (×2)"}, "top": {"eV_against_the_top_on_the_structures_mesh": 0.0, "parting_C8–H10_Å": 1.52, "forming_H10–O12_Å": 1.18, "bonded": "C to 2 Ir; C to 1 Ir (×3); O to 1 Ir; O to 2 Ir (×2)"}, "after": {"eV_against_the_top_on_the_structures_mesh": -0.3, "parting_C8–H10_Å": 2.38, "forming_H10–O12_Å": 0.98, "bonded": "C to 2 Ir; O to 1 Ir; C to 1 Ir (×3); O to 2 Ir (×2)"}}, "at_the_top": {"bonds_to_the_slab_Å": {"C1–Ir(s)": [2.06, 2.06], "C3–Ir(s)": [2.44], "O4–Ir(s)": [2.1], "C5–Ir(s)": [2.15], "C8–Ir(s)": [2.06], "O11–Ir(s)": [2.16, 2.17], "O12–Ir(s)": [2.03, 2.07]}, "own_bonds_Å": {"C1–C3": 1.5, "C3–O4": 1.32, "C3–C5": 1.47, "C5–C7": 1.48, "C7–C8": 1.44, "C7–O11": 1.35, "H10–O12": 1.18}, "bader_charge_e": -1.61, "bader_charges_e": {"C1": -0.24, "C3": 0.66, "O4": -0.99, "C5": -0.11, "C7": 0.55, "C8": -0.29, "O11": -0.99, "O12": -0.88}, "work_function_eV": {"clean": 5.81, "with_it": 5.34}, "d_band_centre_of_the_bonded_atoms_when_clean_eV": -2.02, "largest_move_of_a_slab_atom_Å": 0.17, "wavenumbers_cm-1": "1294i 165 189 229 296 320 321 337 386 398 432 466 494 508 520 579 602 643 668 746 767 812 850 871 1005 1086 1131 1171 1177 1214 1247 1299 1318 2972 3005 3063", "structure_Å": "C1 0.00 0.00 1.60; H2 0.68 -0.02 2.47; C3 -1.44 0.24 1.94; O4 -2.20 -0.82 2.13; C5 -2.01 1.58 2.16; H6 -2.95 1.61 2.71; C7 -1.30 2.86 1.98; C8 -1.93 4.16 2.05; H9 -2.80 4.26 2.71; H10 -1.23 5.50 1.90; O11 0.01 2.84 1.65; O12 -1.02 6.61 1.55; Ir(s) 0.39 -1.29 0.05; Ir(s) 0.47 1.36 0.13; Ir(s) -2.40 1.44 0.05; Ir(s) -2.40 -1.31 0.09; Ir(s) -2.38 4.15 0.04; Ir(s) 0.47 4.16 0.01; Ir(s) 0.43 6.87 0.10; Ir(s) -2.40 6.88 0.08"}}, "run_times": ["a search for a fragment's poses with the learned potential PET-MAD (91 atoms): 862 s on 16 vCPUs (Intel Xeon).", "a search for a step's saddles with the learned potential PET-MAD (92 atoms): 1,352 s on 16 vCPUs (Intel Xeon).", "rev-vdW-DF2 search for a saddle and its ends in our DFT code, with the learned potential PET-MAD choosing the steps (92 atoms): 618 s on 16 vCPUs (Intel Xeon).", "rev-vdW-DF2 relaxation of a slab in our DFT code (80 atoms): 58 s on 16 vCPUs (Intel Xeon).", "rev-vdW-DF2 single point on a slab in our DFT code, with a search for lower electronic states, 3 runs (80 to 92 atoms): 29 to 641 s each on 16 vCPUs (AMD EPYC, Intel Xeon).", "r²SCAN+rVV10 single point on a slab in our DFT code, with a search for lower electronic states, 2 runs (80 to 92 atoms): 193 to 478 s each on 16 vCPUs (AMD EPYC, Intel Xeon).", "optB88-vdW single point on a slab in our DFT code, with a search for lower electronic states, 2 runs (80 to 92 atoms): 49 to 215 s each on 16 vCPUs (AMD EPYC, Intel Xeon).", "RPBE single point on a slab in our DFT code, with a search for lower electronic states, 2 runs (80 to 92 atoms): 56 to 119 s each on 16 vCPUs (AMD EPYC, Intel Xeon).", "searches for saddles and their ends with a learned potential, and not DFT (92 atoms): 13 s on one shared H100.", "rev-vdW-DF2 force constants of an adsorbate by finite differences in our DFT code, 2 runs (92 atoms): 979 to 2,402 s each on 16 vCPUs (AMD EPYC, Intel Xeon)."]}